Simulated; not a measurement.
{"formula": "SrSnTeO6", "space_group": "P-31c", "property": "effective masses", "method": {"name": "r²SCAN without spin–orbit coupling or phonons, as the bare bands' conductivity masses, averaged over each edge's carriers at 300 K", "program": "The DFT code and BoltzTraP2 26.3.1", "known_error": "We have no test on bands as narrow as its holes', whose masses depend strongly on the functional, and whose real carriers often hop as small polarons, while in our tests the electrons' masses of 12 semiconductors were 8% off HSE06's."}, "notes": ["A carrier's mass is the harmonic mean over directions.", "The distance to the next band is the least at one k-point, among the states within 0.1 eV of the edge.", "Coordinates of k are in the reciprocal axes of the conventional cell.", "The remaining notes are on the crystal's structure and ground state.", "The gap in r²SCAN is typically 20 to 30% too narrow, by our tests."], "values": {"electron_mass_mₑ": 0.45, "electron_masses_by_direction_mₑ": {"in the ab plane": 0.4, "along c": 0.58}, "electron_density_of_states_mass_mₑ": 0.45, "effective_density_of_conduction_states_at_300_K_per_cm3": 7.4e+18, "conduction_bottom_at": "Γ", "distance_to_the_next_conduction_band_eV": 0.74, "hole_mass_mₑ": 6.1, "hole_masses_by_direction_mₑ": {"in the ab plane": 8.3, "along c": 3.9}, "hole_density_of_states_mass_mₑ": 9.5, "effective_density_of_valence_states_at_300_K_per_cm3": 7.3e+20, "valence_top_at": "near k = (0.34, 0.32, 0.48)", "distance_to_the_next_valence_band_eV": 0.0}, "structure": {"cell": {"a": 5.321, "c": 10.72}, "sites": [["Sr", "2b", 0, 0, 0], ["Sn", "2c", "1/3", "2/3", 0.25], ["Te", "2d", "2/3", "1/3", 0.25], ["O", "12i", 0.0188, 0.3851, 0.6473]], "relaxed_in": "r²SCAN", "starting_structure": "a calculated one from the Alexandria database"}, "ground_state": {"method": "r²SCAN", "program": "dft", "energy_above_hull_meV_per_atom": 0, "magnetic_order": "none"}, "run_times": {"this_property": ["r²SCAN single point with band energies, 2 runs (18 atoms, 48 k-points): 7 s (bands at 1 k-point) and 22 s (bands at 35 k-points) on 4 vCPUs (AMD EPYC).", "r²SCAN single point with band energies, 4 runs (18 atoms, 48 k-points): from 11 s (bands at 88 k-points) to 24 s (bands at 320 k-points) on 16 vCPUs (AMD EPYC), summing to 80 s.", "BoltzTraP2, band interpolation and Boltzmann transport (18 atoms, 8 bands, 293 irreducible k-points): 7 s on 4 vCPUs (AMD EPYC).", "Together these used 24 vCPU-minutes."]}}